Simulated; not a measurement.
{"formula": "Au3In2Sn2", "space_group": "C2/m", "property": "Mössbauer parameters", "of": {"nucleus": "197Au"}, "method": {"name": "r²SCAN", "program": "dft", "known_error": "Those of linear gold(I) were 11 to 38% too small, and those of square-planar gold(III) up to 1.9 mm/s off, most of all where the measured one is near zero."}, "notes": ["Spin–orbit coupling is left out, which can move the gradients at and beside Au, In and Sn. In our tests it moved some heavy elements' by next to nothing, and Bi's in Bi₂Se₃ by over half.", "The line was fitted to shifts from −1.47 to +2.45 mm/s, so one outside that range may be further off."], "structure": {"cell": {"a": 13.158, "b": 4.295, "c": 6.753, "beta": 118.8}, "sites": [["Au", "2a", 0, 0, 0], ["Au", "4i", 0.2529, 0, 0.2717], ["In", "4i", 0.1083, 0, 0.4818], ["Sn", "4i", 0.373, 0, 0.0342]], "relaxed_in": "r²SCAN", "starting_structure": "a calculated one from the Alexandria database"}, "values": {"sites": {"Au1": {"isomer_shift_mm_per_s": null, "quadrupole_splitting_mm_per_s": 0.89, "Vzz_1e21_V_per_m2": 7.65, "asymmetry": 0.78, "Vzz_axis": "along c"}, "Au2": {"isomer_shift_mm_per_s": null, "quadrupole_splitting_mm_per_s": -1.23, "Vzz_1e21_V_per_m2": -10.9, "asymmetry": 0.63, "Vzz_axis": "at 51° to its shortest bond (to Sn)"}}}, "ground_state": {"method": "r²SCAN", "program": "dft", "energy_above_hull_meV_per_atom": 60, "magnetic_order": "none"}, "notes_on_the_results": {"notes": ["The parameters are for atoms at rest. Velocities are for the γ ray of 77.3 keV. The splitting has the sign of eQVzz, for the ground level's tabulated quadrupole moment Q of +547 mb (Stone, IAEA, INDC(NDS)-0833, 2021). A site's number counts its element's sites in the structure's order.", "At Au1 the isomer shift comes out as +2.68 mm/s.", "At Au2 the isomer shift comes out as +3.83 mm/s.", "By Löwdin's projections in the DFT code, Au1's d orbitals hold 9.61 electrons, and dxy + dx²−y² − (dxz + dyz)/2 − dz² is −0.02, with z along the axis of Vzz; Au2's d orbitals hold 9.62 electrons, and dxy + dx²−y² − (dxz + dyz)/2 − dz² is +0.01, with z along the axis of Vzz. These counts move charge from anions to cations, so they compare only between sites with like neighbours, and to about 0.03 electron. A positive imbalance makes Vzz more positive, but uneven p orbitals, which aren't counted, often outweigh it.", "The isomer shift is against a source in Pt, from the density at the nucleus by a straight line that is fitted to the measured shifts of 12 sites. It misses those by nearly a fifth of their range, so the shift isn't given as a value."]}, "run_times": {"this_property": ["r²SCAN single point with electric field gradients (7 atoms, 2,400 k-points): 66 s on 16 vCPUs (Intel Xeon).", "r²SCAN single point with electric field gradients on a coarser k-mesh as a check (7 atoms, 1,250 k-points): 80 s on 4 vCPUs (Intel Xeon).", "r²SCAN single point (7 atoms, 576 k-points): 10 s on 16 vCPUs (Intel Xeon).", "Together these used 26 vCPU-minutes."]}}